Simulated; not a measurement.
{"material": "amorphous SiO₂/largely crystalline HfO₂ with an oxide layer of 50% Al and 50% Mg, at 3.6×10¹⁴ cations/cm²", "family": "thinner and thicker dipole layers between amorphous silica and largely crystalline hafnia", "design": {"dopant": "Mg", "codopant": "Al", "share": 50, "cations": 4}, "added_cations_1e14_per_cm2": {"Al": 1.81, "Mg": 1.81}, "method": "Learned potentials made this structure. NEP89 quenched the two films, and PET-MAD relaxed them, and then, with every mass set to 25 u, melted the middle of the stack at 5000 K, held it at 3200 K for 4.5 ps, cooled it to 1400 K in 9 ps and then to 100 K, and relaxed it. r²SCAN at 500 eV (PAW, Γ point, dipole correction) then relaxed it for up to 12 steps, towards 0.12 eV/Å. Atoms tagged 0 stayed where the potentials put them, and those tagged 2 moved as one body. The undoped stacks' and crystalline oxides' values were calculated beforehand in the DFT code, with the same PAW files. A threshold shift is the vacuum step of a blank, which is the same stack with a layer of HfO₂, less this stack's. The blank's layer has as many cations as this one. What HSE06 adds to the blank is taken from a blank with eight. No cell was tested for whether bonds still join the silica to the hafnia.", "check_against_measurements": "At this dose the method failed its check. With La, Al and Y, mean shifts from the blank were 0.165 V off, where predicting no shift gives 0.166, though the three came out in the measured order. From the stack with no layer, which wasn't the check's zero, they were 0.05 V off. The measured values were interpolated or scaled from other doses, and the other elements and quantities are unchecked at this one. Measured with Al alone, in other stacks: +40 mV for each 10¹⁴/cm² (Suarez-Segovia et al., IEEE Electron Device Letters), and +0.12 V for 0.56 nm of its oxide (Zheng et al., IEEE Transactions on Electron Devices, 2022). Measured with Mg alone, in other stacks: −0.2 V (Ritzenthaler et al., ICICDT 2015) and −0.5 V (Sato et al., VLSI Symposium 2008), both at unknown doses.", "limits": "There is no silicon channel, gate metal or fixed charge, and the layer was put at the interface by hand. The potentials have no explicit long-range electrostatics. PET-MAD's energies favour large dipoles more than r²SCAN's do, so it probably exaggerates differences between layers. The slab's free faces can set its gap. The melt's height is fixed by an assumed volume for each oxide, which the added thickness mostly repeats.", "note": "This is one small glass. Its step scatters from glass to glass by 0.6 to 1.2 V, depending on the layer, so only the mean of many is a prediction. A state's shares are as the DFT code divides it among the atoms, and another division would give other shares.", "zero_of_the_shifts": "The blank only adds HfO₂ to HfO₂, which should shift nothing, yet its vacuum step lies 0.21 ± 0.05 V from that of the stack with no layer, for an unknown cause. So the zero of these shifts is unsure by about that much, and those from the blank were mostly more negative than the measured ones. This layer's mean shift is negative from the blank and positive from the stack with no layer, so the calculation doesn't show which way it moves a threshold.", "threshold_shift_of_all_cells_V": {"mean": -0.054, "standard_error": 0.075, "cells": 126, "mean_from_the_stack_with_no_layer": 0.156}, "r2SCAN": {"vacuum_step_hafnia_less_silica_eV": -0.489, "slab_gap_eV": 3.963, "highest_filled_state_shares": {"O": 0.92, "Si": 0.0, "Hf": 0.06, "Mg": 0.02, "Al": 0.0}, "lowest_empty_state_shares": {"O": 0.41, "Si": 0.01, "Hf": 0.57, "Mg": 0.01, "Al": 0.0}, "threshold_shift_V": -1.329, "largest_force_left_eV_per_angstrom": 0.113, "dopants": {"Al": {"effective_coordination_number": 3.91, "oxygen_bond_angstrom": 1.757, "share_of_its_oxygens_on_Si": 0.43, "share_of_its_oxygens_on_Hf": 0.57}, "Mg": {"effective_coordination_number": 3.73, "oxygen_bond_angstrom": 2.016, "share_of_its_oxygens_on_Si": 0.25, "share_of_its_oxygens_on_Hf": 0.88}}, "Si_O_Si_bridges": 46, "oxygens_on_one_Si": 4, "O_O_bonds": 0}, "structure_from_the_learned_potentials": {"cell_angstrom": [10.5, 10.5, 28.0], "elements": "O O O Si O O Si Si O O O O O O Si O O Si Si O O O Si O O Si Si Si Si O O O Si Si O O O O O O O O O Si O Si O O O O O O Si Si Si O Si O Si O Si O O Si O Si Si O O O O O O O Hf Hf O O O Hf O O O Hf O Hf Hf O O O O Hf O Hf O O Hf O Hf O Hf O O Hf O Hf O O O O O O Hf O O O O Hf Hf Hf O O O O O Hf O Hf O O O Hf Hf Hf O O Hf O Hf O O O O O Mg O Al O O O O Mg Al", "tags": "010101000100110001111001111100000010100001110011001100111000000011110011212111122111122221111111211112222122122221112211222111121211211221221121111111111", "positions_angstrom": [[1.491, 1.993, 9.108], [2.367, 4.374, 10.601], [9.067, 2.102, 5.602], [5.877, 9.613, 11.126], [9.126, 8.83, 7.76], [3.077, 4.037, 13.336], [10.117, 4.784, 8.484], [3.852, 3.66, 6.771], [1.049, 8.034, 7.826], [5.267, 8.301, 10.446], [8.272, 7.332, 5.759], [5.706, 0.946, 8.329], [7.602, 2.062, 10.106], [0.317, 10.162, 9.192], [5.2, 6.271, 7.385], [8.322, 10.027, 5.564], [3.523, 3.583, 8.331], [0.817, 0.88, 10.067], [2.264, 4.853, 12.164], [0.671, 4.791, 12.455], [9.064, 9.017, 12.394], [2.605, 4.09, 5.858], [10.39, 8.672, 8.762], [1.936, 0.339, 11.126], [9.146, 6.332, 11.98], [8.671, 2.11, 11.333], [8.007, 10.05, 13.055], [9.775, 4.871, 11.644], [1.323, 4.971, 6.233], [8.034, 4.657, 5.956], [4.728, 7.453, 6.38], [4.507, 6.543, 8.833], [7.152, 0.854, 9.08], [3.943, 8.838, 6.675], [2.732, 7.944, 10.528], [4.949, 4.838, 6.681], [10.092, 4.755, 10.061], [9.481, 3.463, 7.78], [6.614, 1.457, 5.883], [8.233, 0.871, 7.861], [0.058, 4.29, 5.494], [7.041, 10.091, 10.08], [3.098, 1.269, 13.229], [3.991, 7.925, 9.512], [1.112, 4.947, 7.861], [1.286, 8.006, 6.214], [10.134, 1.621, 10.86], [3.619, 2.278, 10.678], [4.82, 10.1, 6.249], [6.773, 6.34, 7.647], [8.796, 3.61, 11.965], [9.957, 7.886, 10.091], [9.26, 3.594, 6.162], [5.319, 1.043, 6.739], [2.69, 3.091, 9.614], [3.087, 8.928, 13.103], [3.346, 0.993, 11.593], [9.29, 6.03, 7.844], [9.034, 8.709, 6.135], [0.013, 8.662, 5.486], [8.076, 6.075, 6.763], [2.578, 8.879, 5.825], [1.52, 6.485, 5.736], [8.101, 0.973, 6.238], [6.558, 9.5, 12.583], [2.423, 7.841, 12.134], [9.844, 7.786, 11.706], [0.823, 7.841, 12.321], [3.565, 8.89, 8.254], [4.25, 2.17, 6.342], [4.655, 0.129, 11.355], [8.291, 1.089, 12.536], [6.85, 5.231, 21.808], [9.907, 3.419, 17.841], [4.138, 5.468, 21.908], [4.572, 8.782, 18.145], [2.982, 2.807, 15.934], [0.466, 1.448, 16.673], [0.14, 5.451, 16.656], [4.255, 1.566, 21.947], [8.162, 0.117, 21.95], [2.22, 3.686, 18.409], [7.439, 3.949, 18.717], [9.388, 8.583, 18.167], [5.663, 1.756, 15.996], [6.92, 7.159, 21.122], [1.356, 3.424, 20.339], [5.217, 7.181, 22.341], [10.436, 3.349, 21.927], [8.108, 1.943, 16.555], [2.835, 8.489, 17.163], [1.052, 3.617, 16.629], [0.294, 8.478, 16.611], [1.524, 10.138, 16.813], [8.179, 1.237, 19.629], [5.078, 6.815, 17.919], [9.513, 8.939, 21.743], [8.367, 10.172, 17.478], [3.918, 5.026, 18.044], [0.05, 7.014, 18.763], [9.477, 1.416, 18.049], [7.979, 7.917, 22.514], [8.265, 6.041, 19.977], [9.128, 4.968, 21.502], [5.646, 1.815, 20.514], [4.012, 1.602, 17.269], [2.669, 1.975, 20.866], [4.849, 5.255, 20.093], [0.247, 10.151, 18.592], [2.284, 4.881, 21.345], [2.933, 10.358, 22.107], [8.438, 8.872, 20.033], [6.34, 3.737, 20.36], [7.771, 4.991, 16.383], [3.31, 9.22, 19.799], [2.704, 5.512, 16.335], [10.212, 6.628, 21.988], [4.128, 8.795, 21.577], [6.375, 6.649, 16.288], [6.848, 0.101, 16.29], [4.586, 3.516, 22.422], [5.446, 10.376, 22.068], [7.973, 3.155, 21.406], [5.499, 0.169, 18.167], [2.513, 6.352, 18.913], [9.063, 5.356, 18.093], [4.974, 3.178, 18.291], [9.34, 1.66, 21.284], [5.205, 4.783, 16.366], [0.161, 0.211, 21.895], [8.171, 7.192, 17.428], [6.676, 3.4, 16.903], [6.782, 10.475, 20.442], [1.478, 6.909, 17.236], [1.077, 10.365, 14.725], [2.832, 7.209, 21.803], [1.642, 0.079, 20.374], [5.982, 8.779, 16.496], [1.248, 6.686, 20.596], [5.753, 8.63, 20.174], [0.255, 1.764, 19.806], [10.457, 4.894, 19.932], [0.79, 8.655, 20.71], [2.602, 0.672, 18.322], [10.152, 1.233, 14.839], [8.106, 10.27, 14.647], [2.732, 10.226, 14.208], [0.756, 2.912, 14.62], [5.503, 6.669, 14.612], [3.396, 0.124, 15.81], [2.9, 6.316, 12.519], [4.037, 5.437, 14.752], [2.454, 2.664, 14.254]]}, "structure_after_r2SCAN": {"cell_angstrom": [10.5, 10.5, 28.0], "elements": "O O O Si O O Si Si O O O O O O Si O O Si Si O O O Si O O Si Si Si Si O O O Si Si O O O O O O O O O Si O Si O O O O O O Si Si Si O Si O Si O Si O O Si O Si Si O O O O O O O Hf Hf O O O Hf O O O Hf O Hf Hf O O O O Hf O Hf O O Hf O Hf O Hf O O Hf O Hf O O O O O O Hf O O O O Hf Hf Hf O O O O O Hf O Hf O O O Hf Hf Hf O O Hf O Hf O O O O O Mg O Al O O O O Mg Al", "tags": "010101000100110001111001111100000010100001110011001100111000000011110011212111122111122221111111211112222122122221112211222111121211211221221121111111111", "positions_angstrom": [[1.491, 1.993, 9.108], [2.274, 4.293, 10.556], [9.067, 2.102, 5.602], [5.902, 9.54, 11.039], [9.126, 8.83, 7.76], [2.956, 3.706, 13.226], [10.117, 4.784, 8.484], [3.852, 3.66, 6.771], [1.049, 8.034, 7.826], [5.222, 8.253, 10.415], [8.272, 7.332, 5.759], [5.706, 0.946, 8.329], [7.594, 2.024, 10.124], [0.251, 10.176, 9.169], [5.2, 6.271, 7.385], [8.322, 10.027, 5.564], [3.523, 3.583, 8.331], [0.811, 0.864, 10.043], [2.177, 4.646, 12.141], [0.595, 4.638, 12.46], [9.129, 8.963, 12.209], [2.605, 4.09, 5.858], [10.39, 8.672, 8.762], [1.97, 0.239, 11.0], [9.121, 6.264, 11.949], [8.666, 2.039, 11.351], [8.034, 9.89, 12.937], [9.712, 4.785, 11.642], [1.323, 4.971, 6.233], [8.034, 4.657, 5.956], [4.728, 7.453, 6.38], [4.507, 6.543, 8.833], [7.152, 0.854, 9.08], [3.943, 8.838, 6.675], [2.67, 7.736, 10.444], [4.949, 4.838, 6.681], [10.046, 4.7, 10.057], [9.481, 3.463, 7.78], [6.614, 1.457, 5.883], [8.233, 0.871, 7.861], [0.058, 4.29, 5.494], [7.068, 10.025, 10.001], [3.128, 0.96, 13.138], [3.95, 7.89, 9.491], [1.112, 4.947, 7.861], [1.286, 8.006, 6.214], [10.147, 1.587, 10.878], [3.604, 2.231, 10.667], [4.82, 10.1, 6.249], [6.773, 6.34, 7.647], [8.728, 3.538, 11.964], [10.032, 7.794, 10.041], [9.26, 3.594, 6.162], [5.319, 1.043, 6.739], [2.691, 3.049, 9.597], [3.243, 8.666, 12.894], [3.377, 0.878, 11.501], [9.29, 6.03, 7.844], [9.034, 8.709, 6.135], [0.013, 8.662, 5.486], [8.076, 6.075, 6.763], [2.578, 8.879, 5.825], [1.52, 6.485, 5.736], [8.101, 0.973, 6.238], [6.578, 9.362, 12.484], [2.441, 7.586, 12.052], [9.888, 7.673, 11.648], [0.851, 7.653, 12.297], [3.565, 8.89, 8.254], [4.25, 2.17, 6.342], [4.735, 0.118, 11.219], [8.276, 0.958, 12.496], [6.741, 4.529, 21.57], [9.793, 2.73, 17.642], [4.029, 4.766, 21.67], [4.476, 8.123, 17.905], [2.885, 2.21, 15.769], [0.363, 0.791, 16.447], [0.053, 4.77, 16.462], [4.145, 0.863, 21.71], [8.053, -0.586, 21.712], [2.128, 3.033, 18.188], [7.337, 3.288, 18.493], [9.3, 7.901, 17.931], [5.547, 1.13, 15.781], [6.81, 6.456, 20.884], [1.246, 2.722, 20.101], [5.107, 6.479, 22.103], [10.326, 2.646, 21.689], [7.944, 1.285, 16.475], [2.746, 7.832, 16.917], [0.923, 2.946, 16.47], [0.204, 7.823, 16.349], [1.449, 9.47, 16.575], [8.074, 0.534, 19.402], [4.992, 6.177, 17.693], [9.403, 8.236, 21.505], [8.284, 9.48, 17.243], [3.832, 4.395, 17.822], [-0.055, 6.333, 18.526], [9.379, 0.715, 17.841], [7.869, 7.214, 22.277], [8.156, 5.339, 19.739], [9.019, 4.266, 21.264], [5.536, 1.113, 20.277], [3.916, 0.977, 17.098], [2.559, 1.273, 20.628], [4.739, 4.553, 19.855], [0.174, 9.452, 18.343], [2.174, 4.179, 21.107], [2.823, 9.655, 21.869], [8.328, 8.17, 19.795], [6.231, 3.035, 20.122], [7.698, 4.315, 16.15], [3.207, 8.531, 19.555], [2.64, 4.928, 16.096], [10.102, 5.926, 21.75], [4.018, 8.093, 21.339], [6.331, 6.008, 16.073], [6.735, -0.511, 16.13], [4.476, 2.813, 22.184], [5.337, 9.674, 21.83], [7.864, 2.453, 21.168], [5.424, -0.479, 17.944], [2.414, 5.691, 18.674], [8.966, 4.671, 17.882], [4.883, 2.546, 18.082], [9.23, 0.958, 21.046], [5.115, 4.176, 16.144], [0.051, -0.492, 21.657], [8.104, 6.515, 17.174], [6.569, 2.767, 16.687], [6.673, 9.773, 20.204], [1.38, 6.252, 16.999], [1.104, 9.82, 14.486], [2.722, 6.506, 21.565], [1.532, -0.623, 20.136], [5.925, 8.137, 16.271], [1.138, 5.984, 20.358], [5.643, 7.927, 19.936], [0.147, 1.064, 19.569], [10.351, 4.199, 19.691], [0.68, 7.952, 20.473], [2.498, 0.008, 18.104], [10.136, 0.636, 14.619], [8.204, 9.939, 14.516], [2.777, 9.859, 14.045], [0.664, 2.366, 14.402], [5.532, 6.063, 14.363], [3.383, -0.487, 15.668], [2.877, 6.069, 12.477], [4.007, 4.93, 14.592], [2.374, 2.286, 14.105]]}, "run_times": ["melt and quench of 2 cells with the learned potential PET-MAD, 64 runs (153 atoms): 1,910 to 5,342 s each on 4 vCPUs (AMD EPYC, Intel Xeon).", "r²SCAN relaxation, 128 runs (153 atoms): 105 to 599 s each on 16 vCPUs (AMD EPYC, Intel Xeon).", "HSE06 single point, 3 runs (153 atoms): 315 to 392 s each on 16 vCPUs (AMD EPYC)."]}